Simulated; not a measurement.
{"title": "First ligand exchange, on α-quartz SiO₂(0001) with 9.7 geminal silanols per nm²: Si₂Cl₆ binds at O–H and loses Cl as HCl", "sort": "first ligand exchange", "process": "Steps of this sort occur in a precursor's half-cycle of atomic layer deposition. These molecules and this surface are one of many combinations that were calculated for comparison, and need not be a working process.", "equation": "O–H* + Si₂Cl₆ → O–Si(SiCl₃)Cl₂* + HCl", "notation": "A star marks what is bound to the surface. SiCl₃ is trichlorosilyl.", "surface": "α-quartz SiO₂(0001) with 9.7 geminal silanols per nm²", "molecules": ["Si₂Cl₆, hexachlorodisilane (HCDS)", "HCl, hydrogen chloride"], "series": [{"series": "on several surfaces: Si₂Cl₆ binds at X–H and loses Cl as HCl", "what_changes": "the surface", "here": "α-quartz SiO₂(0001) with 9.7 geminal silanols per nm²"}], "method": {"slab": "The slab was cut from the bulk crystal, with five planes of Si. Its lowest layers are held at the bulk's places, and their cut bonds are capped with OH. Its top was annealed with the learned potential PET-MAD-S 1.6, and r²SCAN+rVV10 then chose among several forms. The cell has r²SCAN+rVV10's own lattice constants. For this record DFT relaxed all but the 56 held atoms of the slab's 147 (Si₃₅H₂₈O₈₄), in a periodic cell of 12.88 by 12.88 Å at 120° (1.44 nm²) that is 27.5 Å high.", "dft": "Plane-wave PAW DFT in our DFT code, with a cutoff of 540 eV (around which the plane waves fade out), the Γ point alone, Gaussian smearing of 0.01 eV and a dipole correction. Each gas is one molecule in a box, at the same cutoff. Structures were converged on r²SCAN+rVV10's own forces, to 0.03 eV/Å unless a doubt says otherwise, by our optimiser, in which a learned potential only chooses the next point. Each energy is then a single point with a search for lower electronic states, magnetic ones included. The values in HSE06-D3(BJ), rev-vdW-DF2, RPBE and ωB97M-V are such single points on r²SCAN+rVV10's structures, and not those methods' own minima or saddles. RPBE has no dispersion term, so can put a state that dispersion binds, as it does a large adsorbed molecule, far too high.", "search": "Paths were searched with the potential PET-MAD (PET-MAD-S 1.6, learned from r²SCAN without spin), with D3(BJ) added. From 8 choices of reacting atoms it relaxed 207 poses with the bonds half made, tried to climb from 32 of them to saddles, and drove the bonds from 20 other starts, and found 45 paths, repeats included. The choices were of these sorts: at an OH bonded to one Si, with that group's own hydrogen; at an OH bonded to one Si, whose proton is passed on by an OH bonded to one Si. A second learned potential made 162 further searches for saddles and relaxed 200 poses of the adsorbed gas. 8 of the lowest paths were then tried in DFT. The record gives one that runs downhill from the gas if there is one, and otherwise the lowest, preferring those without side reactions. Each saddle has a negative curvature in DFT, and was followed down on both sides. A lower path, or another reaction altogether, may exist. Any barrier between the gas and the path's start wasn't searched for in DFT.", "clusters": "A value “on a cluster” is the slab's in ωB97M-V, plus the named method's less ωB97M-V's on H8Cl6O2Si4, which is cut from each structure around the reacting atoms, with H on its 6 cut bonds. A gas is its own cluster. Those runs are our DFT code's, all-electron and scalar-relativistic, with the functionals in x2c-TZVPPall with added diffuse functions, and with no counterpoise correction. CCSD(T) is on restricted Hartree–Fock orbitals, with a frozen core and frozen natural orbitals, in x2c-TZVPPall, and MP2 adds the step to x2c-QZVPPall with diffuse functions, without extrapolating. Whatever the cluster leaves out, such as most of a molecule's binding by dispersion, stays the hybrid's. As a test of the cut, the change from r²SCAN+rVV10 to ωB97M-V in the reaction energy differs by 0.04 eV between cluster and slab, or 18% of that value.", "zero_point_terms": "They are harmonic, from the vibrations of 14 atoms at and around the reacting bonds, with all the others held. Each is for r²SCAN+rVV10's own states, and needn't suit a method whose value is between others.", "warnings": "The optimiser's points go through the program's interface for dynamics, which can warn of a trajectory's energy whenever the search jumps to an unrelated structure. A real change of electronic state at a given structure shows against its single point, and is then listed as a doubt."}, "known_errors": ["This sort of step missed our check against measurements. Against 4 measured apparent activation energies, of silanes with silica's OH and of water with Al–CH₃, with zero-point terms added, r²SCAN+rVV10 was off by 0.27 eV on average (31% of their mean size), and too low in 2. On the same structures the error was 0.26 eV (30%) in HSE06-D3(BJ), 0.28 eV (33%) in rev-vdW-DF2, 0.48 eV (56%) in RPBE. Of 5 differences over 0.3 eV between those cases, r²SCAN+rVV10 had the right sign in 3, and was off by 0.45 eV (55%) on average. One reference was measured in supercritical CO₂, and one is our slope through two measured rates. No barrier of a metal precursor, or on a nitride, was checked. As a rough test of energies, one molecule's ligand exchanges in r²SCAN+rVV10 released this share of a whole cycle's measured heat, which includes the film's condensation: 72% for Al₂O₃.", "In 97 random steps of this kind, searched with one potential, a second search with twice the tries found a path more than 0.1 eV lower, or one with no barrier, in 16, where barriers averaged 0.9 eV. Three slower ones hadn't ended, and neither search can find a mechanism that wasn't among its routes.", "On our structures, mostly of non-metals, VASP's single points repeated 133 of r²SCAN+rVV10's barriers to 0.008 eV on average (1% of their mean size), and 159 reaction energies to 0.012 eV (1%). A finer k-mesh moved such values by under 0.01 eV on average (under 1%), and by 0.17 eV at most.", "Energies are electronic ones, extrapolated to no smearing, with no zero-point, thermal or entropy terms and no spin–orbit coupling. They hold for this slab and coverage, and the slab's size wasn't varied for this case."], "doubts": ["Some of these results are doubtful; see the notes after them."], "reacting_bonds": {"site_and_mechanism": "at an OH bonded to one Si, whose proton is passed on by an OH bonded to one Si", "bonds_to_form": ["H130–Cl154", "Si148–O137", "H144–O123"], "bonds_to_break": ["O123–H130", "Si148–Cl154", "O137–H144"]}, "outcome": "One saddle was found on the path.", "values": [{"quantity": "barrier, for a part of the step", "definition": "The energy of the saddle less that of the adsorbed complex. The path itself starts 0.14 eV above the latter, and no barrier between those two was calculated.", "eV": {"r²SCAN+rVV10": 0.93, "CCSD(T) on a cluster": 1.1, "HSE06-D3(BJ)": 0.92, "rev-vdW-DF2": 0.96, "RPBE": 1.49, "ωB97M-V": 0.98}, "agreement": "The slab's 4 methods with dispersion span 0.06 eV, or 6% of r²SCAN+rVV10's value.", "zero_point_term_to_add_eV": {"r²SCAN+rVV10": -0.04}}, {"quantity": "saddle's energy from the gas, for a part of the step", "definition": "The energy of the saddle less that of the reactants apart. It's negative where the saddle lies below the gas's level.", "eV": {"r²SCAN+rVV10": 0.39, "CCSD(T) on a cluster": 0.51, "HSE06-D3(BJ)": 0.35, "rev-vdW-DF2": 0.53, "RPBE": 1.96, "ωB97M-V": 0.39}, "agreement": "The slab's 4 methods with dispersion agree on the sign, and span 0.18 eV, or 46% of r²SCAN+rVV10's value. RPBE, without dispersion, has the same sign as r²SCAN+rVV10.", "zero_point_term_to_add_eV": {"r²SCAN+rVV10": -0.03}}, {"quantity": "reverse barrier, for a part of the step", "definition": "The energy of the saddle less that of the path's end.", "eV": {"r²SCAN+rVV10": 0.95, "CCSD(T) on a cluster": 1.13, "HSE06-D3(BJ)": 0.95, "rev-vdW-DF2": 0.92, "RPBE": 1.15, "ωB97M-V": 0.99}, "agreement": "The slab's 4 methods with dispersion span 0.07 eV, or 7% of r²SCAN+rVV10's value.", "zero_point_term_to_add_eV": {"r²SCAN+rVV10": 0.03}}, {"quantity": "largest rise", "definition": "Each method's own largest rise from one state to a later one, between the reactants and the products, among the states that it calculated. In r²SCAN+rVV10 it's from the adsorbed complex to the saddle.", "eV": {"r²SCAN+rVV10": 0.93, "CCSD(T) on a cluster": 1.1, "HSE06-D3(BJ)": 0.92, "rev-vdW-DF2": 0.96, "RPBE": 1.96, "ωB97M-V": 0.98}, "agreement": "The slab's 4 methods with dispersion span 0.06 eV, or 6% of r²SCAN+rVV10's value.", "zero_point_term_to_add_eV": {"r²SCAN+rVV10": -0.04}}, {"quantity": "adsorption energy", "definition": "The energy of the adsorbed complex less that of the reactants apart. It's negative where the gas binds, before it reacts. Only places near the reacting sites were searched.", "eV": {"r²SCAN+rVV10": -0.55, "CCSD(T) on a cluster": -0.59, "HSE06-D3(BJ)": -0.58, "rev-vdW-DF2": -0.43, "RPBE": 0.47, "ωB97M-V": -0.59}, "agreement": "The slab's 4 methods with dispersion agree on the sign, and span 0.16 eV, or 29% of r²SCAN+rVV10's value. RPBE, without dispersion, has the opposite sign to r²SCAN+rVV10.", "zero_point_term_to_add_eV": {"r²SCAN+rVV10": 0.01}}, {"quantity": "reaction energy", "definition": "The energy of the products apart less that of the reactants apart. It's negative where the step releases energy. The surface after was relaxed from this path's end, and may not be in its lowest form.", "eV": {"r²SCAN+rVV10": -0.21, "CCSD(T) on a cluster": -0.32, "HSE06-D3(BJ)": -0.27, "rev-vdW-DF2": -0.08, "RPBE": 0.78, "ωB97M-V": -0.3}, "agreement": "The slab's 4 methods with dispersion agree on the sign, and span 0.22 eV, or 105% of r²SCAN+rVV10's value. RPBE, without dispersion, has the opposite sign to r²SCAN+rVV10.", "zero_point_term_to_add_eV": {"r²SCAN+rVV10": -0.12}}, {"quantity": "reaction energy to the lowest product found", "definition": "The same equation's energy, to the lowest product of a separate search over sites and conformers, which a learned potential proposed and DFT relaxed. No path to that product was calculated. This case's series take this value. Its route or site, before it relaxed: at an OH bonded to one Si, with that group's own hydrogen. In it O122 is bonded to Si148 and Si87; Si148 is bonded to O122, Cl155, Cl153 and Si150.", "eV": {"r²SCAN+rVV10": -0.37, "HSE06-D3(BJ)": -0.41, "rev-vdW-DF2": -0.24, "RPBE": 0.57, "ωB97M-V": -0.45}, "agreement": "The slab's 4 methods with dispersion agree on the sign, and span 0.21 eV, or 57% of r²SCAN+rVV10's value. RPBE, without dispersion, has the opposite sign to r²SCAN+rVV10."}, {"quantity": "reaction energy before anything leaves", "definition": "The energy of the path's end less that of the reactants apart.", "eV": {"r²SCAN+rVV10": -0.56, "CCSD(T) on a cluster": -0.62, "HSE06-D3(BJ)": -0.61, "rev-vdW-DF2": -0.39, "RPBE": 0.81, "ωB97M-V": -0.6}, "agreement": "The slab's 4 methods with dispersion agree on the sign, and span 0.22 eV, or 39% of r²SCAN+rVV10's value. RPBE, without dispersion, has the opposite sign to r²SCAN+rVV10.", "zero_point_term_to_add_eV": {"r²SCAN+rVV10": -0.06}}, {"quantity": "desorption energy of what leaves", "definition": "The energy of the products apart less that of the path's end. It includes the surface's relaxation afterwards, and no barrier to it was searched for.", "eV": {"r²SCAN+rVV10": 0.35, "CCSD(T) on a cluster": 0.3, "HSE06-D3(BJ)": 0.33, "rev-vdW-DF2": 0.31, "RPBE": -0.03, "ωB97M-V": 0.3}, "agreement": "The slab's 4 methods with dispersion agree on the sign, and span 0.05 eV, or 14% of r²SCAN+rVV10's value.", "zero_point_term_to_add_eV": {"r²SCAN+rVV10": -0.06}}], "notes": ["Where two minima follow each other on the path, the saddle between them wasn't located. They can differ in conformation or in bonding.", "No rate is given, since the barrier or the vibrations that were calculated don't support one."], "states": {"about": "All of these are r²SCAN+rVV10's, unless a key names another method. An atom's number is its place in the cell, and a bonded neighbour is any atom within about 1.3 times the sum of the covalent radii, which at a saddle can be a mere contact. Energies count from the surface before the step, with any arriving gas far away. An imaginary wavenumber is from DFT's curvature along a direction that the optimiser's model gave, so its size is a lower limit. Stiff vibrations are the harmonic ones above 1300 cm⁻¹, of the atoms around the reacting bonds alone. A slab's gap and edges are those of the whole thin slab at its k-points, surface states and underside included, so they aren't the material's own. Where a molecule has no bound empty level, its LUMO is a state of its box. The dipole is the whole cell's, and is positive where its positive end is on top.", "in_order": [{"state": "the surface before the step", "is": "a minimum", "lengths_Å": {"H144–O123": 1.8, "O123–H130": 0.97, "O137–H144": 0.98}, "stiff_vibrations_per_cm": [3468, 3596], "bonded_neighbours_Å": {"O123": "H130 0.97, Si88 1.64", "H130": "O123 0.97", "O137": "H144 0.98, Si89 1.62", "H144": "O137 0.98"}, "bader_charges_e": {"O123": -1.47, "H130": 0.64, "O137": -1.5, "H144": 0.66}, "gap_eV": {"r²SCAN+rVV10": 6.47, "HSE06-D3(BJ)": 7.65}, "band_edges_from_the_vacuum_eV": {"r²SCAN+rVV10": {"highest_filled": -8.38, "lowest_empty": -1.91}, "HSE06-D3(BJ)": {"highest_filled": -9.3, "lowest_empty": -1.64}}, "dipole_e_Å": -0.06}, {"state": "the arriving gas", "is": "a molecule of Si₂Cl₆", "lengths_Å": {"Si148–Cl154": 2.03}, "bonded_neighbours_Å": {"Si148": "Cl155 2.03, Cl153 2.03, Cl154 2.03, Si150 2.33", "Cl154": "Si148 2.03"}, "bader_charges_e": {"Si148": 2.27, "Cl154": -0.76}, "homo_lumo_gap_eV": {"r²SCAN+rVV10": 6.07, "HSE06-D3(BJ)": 6.81}}, {"state": "the adsorbed complex", "is": "a minimum off the path, the lowest that was found with the gas whole, which may lie at another site", "energy_eV": -0.55, "lengths_Å": {"Si148–Cl154": 2.04, "Cl155–Si87": 3.69, "Cl149–Si91": 3.81}, "stiff_vibrations_per_cm": [3469, 3595], "bonded_neighbours_Å": {"Si87": "O80 1.62, O135 1.62, O72 1.62, O122 1.64", "Si91": "O139 1.62, O84 1.62, O76 1.62, O126 1.64", "Si148": "Cl153 2.03, Cl154 2.04, Cl155 2.04, Si150 2.35", "Cl149": "Si150 2.04", "Cl154": "Si148 2.04", "Cl155": "Si148 2.04"}, "bader_charges_e": {"Si87": 3.35, "Si91": 3.35, "Si148": 2.27, "Cl149": -0.76, "Cl154": -0.75, "Cl155": -0.76, "sum over the atoms from the gas": 0.02}, "gap_eV": {"r²SCAN+rVV10": 5.95, "HSE06-D3(BJ)": 6.73}, "dipole_e_Å": -0.04}, {"state": "the path's start", "is": "a minimum", "energy_eV": -0.41, "lengths_Å": {"H130–Cl154": 3.66, "Si148–O137": 3.43, "H144–O123": 1.78, "O123–H130": 0.97, "Si148–Cl154": 2.04, "O137–H144": 0.98}}, {"state": "intermediate 1", "is": "a minimum", "energy_eV": 0.36, "lengths_Å": {"H130–Cl154": 2.78, "Si148–O137": 1.73, "H144–O123": 1.03, "O123–H130": 1.01, "Si148–Cl154": 2.21, "O137–H144": 1.58}}, {"state": "the saddle", "is": "a saddle", "energy_eV": 0.39, "lengths_Å": {"H130–Cl154": 2.35, "Si148–O137": 1.74, "H144–O123": 1.06, "O123–H130": 0.99, "Si148–Cl154": 2.24, "O137–H144": 1.44}, "angles_deg": {"O123–H130–Cl154": 118, "Si148–Cl154–H130": 96, "Cl154–Si148–O137": 90, "H144–O137–Si148": 106, "H130–O123–H144": 106, "O137–H144–O123": 171}, "imaginary_wavenumber_per_cm": 69, "stiff_vibrations_per_cm": [1629, 2151, 3412], "bonded_neighbours_Å": {"O123": "H130 0.99, H144 1.06, Si88 1.70", "H130": "O123 0.99", "O137": "Si89 1.65, Si148 1.74", "H144": "O123 1.06", "Si148": "O137 1.74, Cl153 2.07, Cl154 2.24, Cl155 2.27, Si150 2.37", "Cl154": "Si148 2.24"}, "bader_charges_e": {"O123": -1.43, "H130": 0.68, "O137": -1.64, "H144": 0.69, "Si148": 2.33, "Cl154": -0.75}, "gap_eV": {"r²SCAN+rVV10": 4.65, "HSE06-D3(BJ)": 5.39}, "dipole_e_Å": -0.77}, {"state": "the path's end", "is": "a minimum", "energy_eV": -0.56, "lengths_Å": {"H130–Cl154": 1.3, "Si148–O137": 1.62, "H144–O123": 0.98, "O123–H130": 1.85, "Si148–Cl154": 5.6, "O137–H144": 3.34}, "stiff_vibrations_per_cm": [2615, 3553], "bonded_neighbours_Å": {"O123": "H144 0.98, Si88 1.63", "H130": "Cl154 1.30", "O137": "Si148 1.62, Si89 1.63", "H144": "O123 0.98", "Si148": "O137 1.62, Cl153 2.06, Cl155 2.06, Si150 2.34", "Cl154": "H130 1.30"}, "bader_charges_e": {"O123": -1.47, "H130": 0.36, "O137": -1.67, "H144": 0.65, "Si148": 2.33, "Cl154": -0.39}, "gap_eV": {"r²SCAN+rVV10": 5.99, "HSE06-D3(BJ)": 6.86}, "dipole_e_Å": -0.12}, {"state": "the surface after the step", "is": "a minimum", "lengths_Å": {"Si148–O137": 1.62, "H144–O123": 0.97, "O137–H144": 3.33}, "stiff_vibrations_per_cm": [3611], "bonded_neighbours_Å": {"O123": "H144 0.97, Si88 1.62", "O137": "Si148 1.62, Si89 1.63", "H144": "O123 0.97", "Si148": "O137 1.62, Cl153 2.06, Cl155 2.06, Si150 2.34"}, "bader_charges_e": {"O123": -1.48, "O137": -1.67, "H144": 0.64, "Si148": 2.35}, "gap_eV": {"r²SCAN+rVV10": 6.06, "HSE06-D3(BJ)": 6.88}, "band_edges_from_the_vacuum_eV": {"r²SCAN+rVV10": {"highest_filled": -7.92, "lowest_empty": -1.87}, "HSE06-D3(BJ)": {"highest_filled": -8.47, "lowest_empty": -1.6}}, "dipole_e_Å": -0.03}, {"state": "the leaving gas", "is": "a molecule of HCl", "lengths_Å": {"H130–Cl154": 1.28}, "stiff_vibrations_per_cm": [2969], "bonded_neighbours_Å": {"H130": "Cl154 1.28", "Cl154": "H130 1.28"}, "bader_charges_e": {"H130": 0.29, "Cl154": -0.29}, "homo_lumo_gap_eV": {"r²SCAN+rVV10": 7.77, "HSE06-D3(BJ)": 8.29}}]}, "structures": {"about": "Positions in Å of the reacting groups and the atoms that hold them, with the vacuum along +z. The slab is periodic in its plane, so two bonded atoms may be printed a cell apart. The minima and saddles are r²SCAN+rVV10's.", "the path's start": "Si88 6.16 2.49 14.28; Si89 5.24 7.27 14.27; O123 5.22 3.38 15.27; H130 4.27 3.18 15.26; O137 5.96 6.00 14.96; H144 5.54 5.13 15.13; Si148 6.27 6.10 18.37; Cl149 8.40 6.55 21.18; Si150 6.47 6.16 20.69; Cl151 5.26 7.62 21.43; Cl152 5.92 4.36 21.46; Cl153 7.47 4.62 17.66; Cl154 4.32 5.73 17.89; Cl155 6.85 7.91 17.63", "the saddle": "Si88 6.14 2.45 14.22; Si89 5.07 7.31 14.33; O123 5.24 3.58 15.12; H130 4.37 3.40 15.54; O137 5.42 6.06 15.35; H144 5.36 4.63 15.12; Si148 5.37 6.27 17.07; Cl149 4.70 9.74 18.40; Si150 4.14 7.77 18.45; Cl151 2.13 7.80 18.09; Cl152 4.46 7.06 20.34; Cl153 6.70 4.90 17.87; Cl154 3.62 4.88 17.20; Cl155 6.99 7.86 16.90", "the path's end": "Si88 6.16 2.39 14.29; Si89 5.13 7.34 14.29; O123 5.14 2.97 15.43; H130 4.82 1.69 16.72; O137 5.57 6.08 15.23; H144 4.20 3.04 15.17; Si148 5.93 6.00 16.81; Cl149 2.90 7.27 18.15; Si150 4.14 5.66 18.27; Cl151 3.07 3.99 17.87; Cl152 4.93 5.54 20.13; Cl153 7.36 4.56 17.13; Cl154 4.49 0.62 17.40; Cl155 6.77 7.78 17.39"}, "notes_on_the_results": {"doubts": ["O137–H144 parted between the path's start and intermediate 1, where no saddle was located, so the saddles given are those of other parts of the step.", "Intermediate 1 lies 0.77 eV above the path's start. No path up to it was converged, so a higher saddle may lie there."]}, "run_times": ["search for the step's paths with the learned potential PET-MAD and D3(BJ) (155 atoms): 8,655 s on 16 vCPUs (AMD EPYC).", "first guesses at the step's saddles with the learned potential PET-MAD and D3(BJ) (155 atoms): 512 s on 16 vCPUs (AMD EPYC).", "searches for saddles and their ends with a learned potential, and not DFT, 3 runs (155 atoms): 21 to 179 s each on one shared H100.", "turning groups about their bonds, with no energies: 3 s on 4 vCPUs (AMD EPYC).", "relaxations with a learned potential, and not DFT, 2 runs (153 to 155 atoms): 24 to 35 s each on one shared H100.", "checks of the proposed structures with the learned potential PET-MAD and D3(BJ), 2 runs (155 atoms): 36 to 509 s each on 8 vCPUs (AMD EPYC, Intel Xeon).", "r²SCAN+rVV10 relaxation in our DFT code, with the learned potential PET-MAD choosing the steps, 10 runs (147 to 155 atoms): 39 to 123 s each on 16 vCPUs (AMD EPYC, Intel Xeon).", "r²SCAN+rVV10 single point in our DFT code, with a search for lower electronic states, 14 runs (147 to 155 atoms): 50 to 135 s each on 16 vCPUs (AMD EPYC, AMD EPYC 9755, Intel Xeon, Intel Xeon 6975P-C).", "r²SCAN+rVV10 relaxation of a molecule in our DFT code, with the learned potential PET-MAD choosing the steps, 2 runs (2 to 8 atoms): 18 to 23 s each on 8 vCPUs (AMD EPYC, Intel Xeon).", "r²SCAN+rVV10 single point of a molecule in our DFT code, with a search for lower electronic states, 2 runs (2 to 8 atoms): 17 to 25 s each on 8 vCPUs (AMD EPYC, AMD EPYC 9755).", "r²SCAN+rVV10 search for saddles and their ends in our DFT code, with the learned potential PET-MAD choosing the steps (155 atoms): 1,978 s on 16 vCPUs (Intel Xeon).", "search for the lowest product with the learned potential PET-MAD and D3(BJ) (155 atoms): 679 s on 16 vCPUs (AMD EPYC).", "rev-vdW-DF2 single point in our DFT code, with a search for lower electronic states, 2 runs (147 to 153 atoms): 57 to 84 s each on 16 vCPUs (AMD EPYC, Intel Xeon).", "RPBE single point in our DFT code, with a search for lower electronic states, 2 runs (147 to 153 atoms): 27 to 59 s each on 16 vCPUs (AMD EPYC).", "HSE06-D3(BJ) single point in our DFT code, with a search for lower electronic states (153 atoms): 19 s on one H100.", "ωB97M-V single point in our DFT code, with a search for lower electronic states (153 atoms): 34 s on one H100.", "rev-vdW-DF2 single point of a molecule in our DFT code, with a search for lower electronic states, 2 runs (2 to 8 atoms): 14 to 36 s each on 8 vCPUs (AMD EPYC, Intel Xeon).", "RPBE single point of a molecule in our DFT code, with a search for lower electronic states, 2 runs (2 to 8 atoms): 8 to 17 s each on 8 vCPUs (AMD EPYC, Intel Xeon).", "HSE06-D3(BJ) single point of a molecule in our DFT code, with a search for lower electronic states (8 atoms): 10 s on one H200.", "ωB97M-V single point of a molecule in our DFT code, with a search for lower electronic states (8 atoms): 16 s on one H200.", "HSE06-D3(BJ) single point of a molecule in our DFT code, with a search for lower electronic states (2 atoms): 20 s on 8 vCPUs (Intel Xeon).", "ωB97M-V single point of a molecule in our DFT code, with a search for lower electronic states (2 atoms): 53 s on 8 vCPUs (Intel Xeon).", "HSE06-D3(BJ) single point in our DFT code, with a search for lower electronic states (147 atoms): 14 s on one H200.", "ωB97M-V single point in our DFT code, with a search for lower electronic states (147 atoms): 27 s on one H200.", "rev-vdW-DF2 single points on 4 structures in our DFT code, with a search for lower electronic states (155 atoms): 152 s on 16 vCPUs (AMD EPYC).", "RPBE single points on 4 structures in our DFT code, with a search for lower electronic states (155 atoms): 115 s on 16 vCPUs (AMD EPYC).", "HSE06-D3(BJ) single points on 4 structures in our DFT code, with a search for lower electronic states (155 atoms): 54 s on one H100.", "ωB97M-V single points on 4 structures in our DFT code, with a search for lower electronic states (155 atoms): 137 s on one H100.", "r²SCAN+rVV10 force constants by finite differences in our DFT code, 5 runs (147 to 155 atoms): 620 to 1,544 s each on 16 vCPUs (AMD EPYC, Intel Xeon).", "r²SCAN+rVV10 force constants by finite differences in our DFT code, 2 runs (2 to 8 atoms): 44 to 246 s each on 8 vCPUs (Intel Xeon).", "single points of a molecule or a capped cluster in HSE06-D3(BJ), ωB97M-V, r²SCAN+rVV10, in a triple-zeta basis, in our DFT code, 7 runs (2 to 20 atoms): 7 to 51 s each on 8 vCPUs (AMD EPYC, Intel Xeon).", "CCSD(T) of a molecule or a capped cluster in a triple-zeta basis, with MP2 in a quadruple-zeta one, in our DFT code, 2 runs (2 to 12 atoms): 8 to 53 s each on 8 vCPUs (Intel Xeon).", "CCSD(T) of a molecule or a capped cluster in a triple-zeta basis, with MP2 in a quadruple-zeta one, in our DFT code (8 atoms): 29 s on 16 vCPUs (AMD EPYC).", "CCSD(T) of a molecule or a capped cluster in a triple-zeta basis, with MP2 in a quadruple-zeta one, in our DFT code, 4 runs (18 to 20 atoms): 61 to 218 s each on 32 vCPUs (AMD EPYC, Intel Xeon)."]}